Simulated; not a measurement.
{"formula": "Y2ZnCrO6", "space_group": "P-1", "property": "orbital make-up of the electronic states", "method": {"name": "r²SCAN+U (U = 1 eV on Cr), with Löwdin's projections of the states", "program": "our DFT code", "known_error": "In our tests on eleven compounds of Cr to Ni, VASP's U, which acts on other orbitals than our DFT code's, gave the d states 1 to 9 points more of the valence edge, in one made the lowest empty state another band's, and moved the d states' centre up by up to 0.4 eV and the anion's p down by up to 0.6 in the five where those were compared, while another choice of orbitals often changes a share by 10 to 60% of itself."}, "notes": ["Our DFT code projects the states on free atoms' orbitals, made orthogonal by Löwdin's method, and our own script averages over energy, so counts and shares are approximate.", "A shell's centre is the mean energy of the middle 80% of its filled states, over all its element's atoms, and its marks are the means around their 10% and 90% points. Its count includes its share of the bonds, so a formally empty shell has one too.", "What a shell has below the lowest energy that is counted, as in the 2s bands of N, O and F, is left out, so its count can be short.", "In our tests against measurement (in arXiv:1505.05245 and arXiv:2007.11150), r²SCAN put the d states of Zn and Cd 1.6 to 3.2 eV too high.", "Energies are from the valence-band top, and states are counted down to −12 eV, or −17 for Zn 3d. A shell may have gaps between its marks, so its centre is a mean and needn't be a level. Weight in a distant band can pull a mark far out, and the centre too.", "The U lowers the filled states of the shell that it acts on and raises the empty ones, so these figures depend on its size.", "The shares of the highest filled and the lowest empty state are means over any states that are degenerate with them. Those within 0.3 eV can differ, since a flatter band nearby can outweigh that state.", "The rest of the states lies in shells that aren't named, such as most elements' outer s, or in no orbital, as between the atoms. Most metals' empty p shells aren't projected on, so their neighbours' counts and shares take in part of that weight.", "The d shell of Y is wide enough to take in part of the neighbours' states, so its weight in the filled states can be too high.", "The remaining notes are on the crystal's structure and ground state.", "r²SCAN+U can choose the wrong magnetic order, or give one to a crystal that really has none.", "With a U, an order of the d orbitals can distort a crystal far more than it really does."], "caution": "The crystal's structure or ground state is in some doubt; see the notes after the results.", "structure": {"cell": {"a": 5.354, "b": 5.363, "c": 5.389, "alpha": 90.97, "beta": 119.02, "gamma": 118.95}, "sites": [["Y", "2i", 0.498, 0.2461, 0.7239], ["Zn", "1a", 0, 0, 0], ["Cr", "1g", 0, 0.5, 0.5], ["O", "2i", 0.1272, 0.8141, 0.3229], ["O", "2i", 0.137, 0.3285, 0.3266], ["O", "2i", 0.4632, 0.7378, 0.8458]], "relaxed_in": "r²SCAN+U (U = 1 eV on Cr)", "starting_structure": "a guess, made by putting other elements into a known structure and scaling its cell"}, "values": {"filled_shells": {"Y 4d": {"electrons_per_atom": 1.2, "centre_eV": -3.45, "lower_mark_eV": -5.5, "upper_mark_eV": -1.3}, "Zn 3d": {"electrons_per_atom": 9.9, "centre_eV": -4.79, "lower_mark_eV": -5.8, "upper_mark_eV": -2.2}, "Cr 3d": {"electrons_per_atom": 3.9, "centre_eV": -3.11, "lower_mark_eV": -5.5, "upper_mark_eV": -0.3}, "O 2p": {"electrons_per_atom": 5.0, "centre_eV": -2.93, "lower_mark_eV": -5.4, "upper_mark_eV": -1.0}}, "shares_within_0.3_eV_of_the_valence_band_top_percent": {"O 2p": 46, "Cr 3d": 45, "Y 4d": 3, "Zn 3d": 2, "the rest": 4}, "shares_within_0.3_eV_of_the_conduction_band_bottom_percent": {"Cr 3d": 67, "O 2p": 25, "Y 4d": 3, "Zn 3d": 1, "the rest": 4}, "shares_of_the_highest_filled_state_percent": {"O 2p": 49, "Cr 3d": 41, "Y 4d": 4, "Zn 3d": 3, "the rest": 3}, "shares_of_the_lowest_empty_state_percent": {"Cr 3d": 73, "O 2p": 16, "Y 4d": 5, "Zn 3d": 1, "the rest": 5}, "other_spins_edge_below_the_valence_band_top_eV": 0.28, "other_spins_edge_above_the_conduction_band_bottom_eV": 1.57, "top_and_bottom_have_opposite_spins": false}, "ground_state": {"method": "r²SCAN+U", "program": "our DFT code", "energy_above_hull_meV_per_atom": 85, "magnetic_order": "ferromagnetic", "kind_of_order_is_decided_in_this_method": false}, "notes_on_the_results": {"notes": ["The remaining notes are on the crystal's structure and ground state.", "The crystal's relaxation began in space group R-3 with 10 atoms in the primitive cell, and didn't keep that symmetry.", "The electrons with a U may settle in several states, and this is the lowest that a search found in this cell.", "In our tests on oxides of tetravalent or pentavalent Cr, so narrow a gap in r²SCAN with a U was typically a quarter of HSE06's. So it may be several times too narrow, though the only one that we could set against measurement was too wide."]}, "run_times": {"this_property": ["Our DFT code, r²SCAN+U single point with density of states (20 atoms, 196 k-points, 1,008-point k-mesh for the density of states, spin-polarised): 9.7 min on 16 vCPUs (AMD EPYC)."]}}